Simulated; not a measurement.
{"formula": "CoIn3", "space_group": "P4_2/mnm", "property": "plasma frequency and Fermi velocity", "method": {"name": "r²SCAN", "program": "The DFT code and BoltzTraP2 26.3.1", "known_error": "In our tests on 28 metals, its plasma frequencies missed the measured ones by 13% in the median and were mostly too high, most of all in the magnets Fe and FeSn, at 1.7 and 2.6 times the measured."}, "notes": ["BoltzTraP2 interpolated the bands from 180 irreducible k-points. The sums over the Fermi surface are at 300 K, without spin–orbit coupling. The plasma frequency is Drude's, unscreened. All electrons are taken to have one mean free path λ, which isn't calculated. Correlations that make electrons heavier are left out."], "caution": "The crystal's structure or ground state is in some doubt; see the notes after the results.", "values": {"plasma_frequency_eV": 2.25, "rms_fermi_velocity_1e5_m_per_s": 4.21, "resistivity_times_mean_free_path_1e-16_ohm_m2": 41.9, "lowest_plasma_frequency_eV": 2.19, "highest_plasma_frequency_eV": 2.36, "resistivity_times_mean_free_path_along_best_axis_1e-16_ohm_m2": 37.4, "resistivity_times_mean_free_path_along_worst_axis_1e-16_ohm_m2": 44.7}, "structure": {"cell": {"a": 6.809, "c": 7.073}, "sites": [["Co", "4f", 0.1528, 0.1528, 0], ["In", "4c", 0, 0.5, 0], ["In", "8j", 0.3459, 0.3459, 0.258]], "relaxed_in": "r²SCAN", "starting_structure": "a measured one from the Crystallography Open Database"}, "ground_state": {"method": "r²SCAN", "program": "dft", "energy_above_hull_meV_per_atom": 0, "magnetic_order": "none"}, "notes_on_the_results": {"notes": ["The plasma frequency is 2.19 eV in the ab plane and 2.36 along c, with a root mean square of 2.25.", "The resistivity times λ is 44.7 × 10⁻¹⁶ Ω m² in the ab plane and 37.4 along c, with a harmonic mean of 41.9.", "The remaining notes are on the crystal's structure and ground state.", "Learned potentials relaxed some other structures of this formula and put them higher, and DFT didn't calculate them, so one may still be lower."]}, "run_times": {"this_property": ["r²SCAN single point with band energies, 5 runs (16 atoms, 128 k-points): from 15 s (bands at 36 k-points) to 1.7 min (bands at 320 k-points) on 16 vCPUs, summing to 4.0 min.", "BoltzTraP2, band interpolation and Boltzmann transport, 3 runs (16 atoms): from 3 s (6 bands, 36 irreducible k-points) to 4 s (7 bands, 180 irreducible k-points) on 4 vCPUs (AMD EPYC), summing to 10 s.", "Together these used 65 vCPU-minutes."]}}